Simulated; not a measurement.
{"formula": "SmRh2", "space_group": "Fd-3m", "property": "relaxed structure and formation energy", "method": {"name": "r²SCAN", "program": "our DFT code", "known_error": "On compounds of trivalent lanthanides with 4f in the core in our tests, it missed measured volumes by 1.5% and five formation enthalpies by 0.1 eV per atom on average. Its competing phases and elements may have used one too. Put on one zero, their energies agreed within 0.13 meV per atom in nine of ten, but about one magnetic run in fifty ended in another state."}, "notes": ["A learned potential took the relaxation's first steps, and DFT finished it. No distortion of lower symmetry was looked for, except any that an order of spins or orbitals brings, so the crystal may be unstable against one.", "The hull is built from a list of measured and predicted phases of these elements, in the same method. Most of those were relaxed by a learned potential and then loosely by DFT, which in a few left the potential's cell as it was.", "The states at the Fermi level are averaged over about 0.1 eV.", "Our list of phases has no other structure of this formula, so none was compared.", "Sm is calculated as trivalent, with its 4f electrons held in the core, so their moment and levels are left out. Its PAW file is pslibrary's, regenerated with an added f projector that was set by agreement with VASP.", "Holding 4f in the core leaves false steps in formation energy from one lanthanide to the next. The energy above the hull mostly cancels these steps. A frozen 4f shell overstates the lanthanides' contraction. In our r²SCAN tests against measured cells, insulators' volumes were typically 2% too large with Pr or Nd and 1 to 2% too small with Dy to Tm, against 0.5% too large with Y, La or Lu."], "structure": {"origin_choice": 2, "cell": {"a": 7.554}, "sites": [["Sm", "8a", 0.125, 0.125, 0.125], ["Rh", "16d", 0.5, 0.5, 0.5]], "relaxed_in": "r²SCAN", "before_relaxation": {"source": "a measured one from the Crystallography Open Database", "space_group": "Fd-3m", "origin_choice": 2, "cell": {"a": 7.54}, "sites": [["Sm", "8a", 0.125, 0.125, 0.125], ["Rh", "16d", 0.5, 0.5, 0.5]]}}, "values": {"formation_energy_eV_per_atom": -0.754, "energy_above_hull_meV_per_atom": 0, "band_gap_eV": 0.0, "states_at_fermi_level_per_eV_per_atom": 0.43, "unenhanced_sommerfeld_coefficient_mJ_per_K2_per_mol_of_atoms": 1.02, "density_g_per_cm3": 10.98, "volume_Å3_per_atom": 17.96, "magnetic_order_without_4f_moments": "none", "dimensions_of_bonding": 3, "is_polar": false, "nearest_neighbours_Å": {"Rh–Rh": 2.67, "Sm–Rh": 3.13}, "neighbours": {"Sm": "12 Rh at 3.13 Å and 4 Sm at 3.27 Å", "Rh": "6 Rh at 2.67 Å and 6 Sm at 3.13 Å [icosahedron]"}, "lowest_mixture_of_other_formulas": [{"formula": "SmRh3", "space_group": "P6_3/mmc", "share_of_atoms": 0.667, "formation_energy_eV_per_atom": -0.582, "structure_is_from": "the Materials Project"}, {"formula": "SmRh", "space_group": "Pm-3m", "share_of_atoms": 0.333, "formation_energy_eV_per_atom": -0.773, "structure_is_from": "the Materials Project"}], "energy_above_that_mixture_meV_per_atom": -108}, "measured": ["Measured at an unlisted temperature: a = 7.540 Å (Zeitschrift für Metallkunde 64, 197, 1973; COD 1538084). The relaxed volume is 0.6% larger.", "The measured enthalpy of formation is −0.679 eV per atom, by direct synthesis calorimetry, taken here to be of the form with space group Fd-3m (Guo and Kleppa, Metallurgical and Materials Transactions A, 1998).", "The measured magnetic order is ferromagnetic, at 2 K, by magnetisation measurements, on a polycrystal (Meena et al., arXiv:2612.05611, 2026). The calculation holds the 4f electrons of Sm in the core, and so leaves out their moments.", "The measured Curie temperature is 21.3 K, by magnetic measurements, on a polycrystal (Meena et al., arXiv:2612.05611, 2026). The calculation holds the 4f electrons of Sm in the core, and so leaves out their moments.", "The measured effective moment of the f ion is 0.77 ± 0.04 μB, with a temperature-independent term in the fit, from the magnetic susceptibility, on a polycrystal (Meena et al., arXiv:2612.05611, 2026). This ion's next multiplet lies near its lowest, and such a fit usually takes off the constant part that this gives, which the free ion's moment at room temperature includes.", "A measured enthalpy of formation is usually for about 298 K, and from the elements in their standard states. It includes zero-point motion and the heat that the compound and its elements take up from 0 K, which a calculated formation energy leaves out.", "A real order can be non-collinear, or repeat over a longer distance than any of the few arrangements that are calculated.", "Measured: formation enthalpy -197 kJ/mol, or -0.679 eV per atom (by direct synthesis calorimetry).", "Measured: formation enthalpy -197 kJ/mol (by direct synthesis calorimetry).", "Measured: formation enthalpy -196.5 kJ/mol (direct synthesis calorimetry at 1273 K).", "Measured: volume 17.86 Å³/atom (diffraction).", "Measured: volume 17.61 Å³/atom (diffraction)."], "notes_on_the_results": {"notes": ["The formation energy is relative to rhombohedral Sm and fcc Rh.", "The relaxed crystal is itself among the listed phases, one from the Materials Project, and the Materials Project or the COD lists a sample in its space group.", "No lower state came from starting with parallel spins."]}, "run_times": {"relaxation_and_ground_state": ["The learned potential PET-OMat, first guess at the structure, which DFT may not use (6 atoms): 7 s on 4 vCPUs (AMD EPYC).", "Our DFT code, r²SCAN single point, 5 runs (6 atoms): from 4 s (7×7×7 k-mesh, light settings) to 7 s (7×7×7 k-mesh, spin-polarised, light settings) on 4 vCPUs (AMD EPYC), summing to 27 s.", "Our DFT code, r²SCAN relaxation (6 atoms, 7×7×7 k-mesh, 5 steps): 8 s on 4 vCPUs (AMD EPYC).", "Our DFT code, r²SCAN single point with band energies (6 atoms, 432 k-points, bands at 72 k-points): 10 s on 4 vCPUs (AMD EPYC).", "Together these used 3.5 vCPU-minutes."]}}